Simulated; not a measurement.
{"material": "amorphous Mg₀.₆P₀.₄O₁.₆ on Si", "family": "amorphous insulators on silicon, germanium and other cubic channels", "design": {"channel": "Si", "host": "Mg", "guest": "P", "share": 0.4, "nitrogen": 0}, "what": "one periodic stack of amorphous Mg₀.₆P₀.₄O₁.₆ and Si(001), with two interfaces", "formula": "Mg30O96P20Si88", "method": "A stack is periodic, with two abrupt interfaces on Si(001), and has no native oxide, interlayer, hydrogen or fixed charge. The insulator has just enough extra anions to take the electrons of the faces' cut bonds. The insulator was melted and quenched between the faces by the learned potential PET-MAD, with every mass set to 25 u, under restraints that keep the channel whole, its back bonds free of anions, the anions apart and the film unpolarised. Then r²SCAN relaxed it for up to about eight steps at one k-point, with the channel's inner planes held, and lined up the two sides by the potentials at their atoms. The insulator's edges are medians over 6 cells of the glass alone, which PET-MAD quenched and r²SCAN relaxed. They are from PBE0 with 1/ε∞ of exact exchange, in one snapshot of PET-MAD's zero-point and 300 K vibrations. The channel's edges are HSE06's at r²SCAN's lattice, with the valence edge raised as spin–orbit coupling raises r²SCAN's. The code is our DFT code, but for the channel's lattice and spin–orbit shift and the glass's ε∞, which are VASP's.", "check_against_measurements": {"summary": "This method failed its check, against internal photoemission from one group on 12 channels and photoemission from seven groups on silicon. Between channels, a change in the insulator's conduction edge over the channel's valence edge was 0.68 eV off (root mean square), where 0.5 was allowed and predicting no change gives 0.70. A change of insulator was 0.69 eV off for electrons, against 0.64, and 0.87 for holes, against 0.92. Without silica, both were about twice as far off as predicting no change. Against internal photoemission, the conduction edges of insulators other than silica lay 0.5 eV too low on silicon, on average, and 0.5 eV too high on germanium. Barriers for holes were 0.7 eV too high on average, and Al₂O₃'s and HfO₂'s on silicon 0.9 to 2.3 eV too high. Nine of the alloy channels weren't compared, SiGe among them. The channel's gap, which the barrier for electrons subtracts, is unchecked, as are the density, the permittivity and the bonds.", "properties": {}}, "caveats": ["The potential feels no long-range field, and it sets where the ions near the interface end up, and so the interface's dipole. Melting eight pairs again in r²SCAN moved their mean barriers by up to 0.7 eV, and the standard errors leave that out.", "A stack has a gap if r²SCAN gives it over 0.3 eV at its one k-point. The others are averaged in, and the mean is unsound if they are the majority.", "By our own rule, a cell is partly crystallised if its cations' strongest Bragg peak is over half a perfect crystal's. Glassy ones have 0.15 to 0.4 of it, and some lie between.", "The hybrid's gaps of these glasses can miss those of real films by about 2 eV either way. Silica's is 9.9 eV against a measured 8.9 (Afanas'ev and Stesmans, 2000)."], "against_photoemission": "This very pair wasn't compared. In the check's MgO on Si, the insulator's conduction edge over the channel's valence edge is 0.80 eV below one group's measured value, and the barrier for holes is 0.31 eV above what follows from that group's gap of the insulator. This design may miss by another amount.", "this_stack": {"electron_barrier_ev": 3.082, "hole_barrier_ev": 4.189, "r2scan_gap_at_one_k_point_ev": 0.097}, "mean_of_all_stacks": {"electron_barrier_ev": 3.05, "hole_barrier_ev": 4.231, "percent_with_a_gap": 60.0}, "partly_crystallised": false, "strongest_bragg_peak_of_the_cations": 0.233, "mean_atom_of_the_channel_faces": {"bonds_to_insulator_anions": 2.062, "bonds_to_insulator_cations": 0.125, "bonds_along_the_face": 0.0, "share_with_under_four_bonds": 0.0}, "largest_force_left_ev_angstrom": 0.126, "quench_ps": 14.7, "structure_from_learned_potential": {"lattice_angstrom": [[10.88, 0.0, 0.0], [0.0, 10.88, 0.0], [0.0, 0.0, 33.047]], "sites_fractional": [["Si", 0.0167, 0.0272, 0.4133], ["Si", 0.2458, 0.2074, 0.4372], ["Si", 0.9868, 0.4724, 0.4091], ["Si", 0.2738, 0.7701, 0.4108], ["Si", 0.4879, 0.9738, 0.4108], ["Si", 0.7787, 0.2617, 0.4119], ["Si", 0.5046, 0.5197, 0.4169], ["Si", 0.7189, 0.7228, 0.4159], ["Si", 0.1325, 0.3665, 0.3695], ["Si", 0.3703, 0.1333, 0.3761], ["Si", 0.1234, 0.8782, 0.3729], ["Si", 0.3764, 0.625, 0.3695], ["Si", 0.6229, 0.3753, 0.3756], ["Si", 0.8827, 0.1289, 0.3674], ["Si", 0.6262, 0.8669, 0.3692], ["Si", 0.8699, 0.6218, 0.3733], ["Si", 0.0054, 0.2535, 0.3274], ["Si", 0.2508, 0.0043, 0.3315], ["Si", 0.9979, 0.7497, 0.3318], ["Si", 0.2493, 0.4989, 0.3295], ["Si", 0.4989, 0.2508, 0.3324], ["Si", 0.7515, 0.9992, 0.3298], ["Si", 0.5001, 0.7479, 0.3279], ["Si", 0.746, 0.498, 0.3309], ["Si", 0.125, 0.125, 0.2881], ["Si", 0.375, 0.375, 0.2881], ["Si", 0.125, 0.625, 0.2881], ["Si", 0.375, 0.875, 0.2881], ["Si", 0.625, 0.125, 0.2881], ["Si", 0.875, 0.375, 0.2881], ["Si", 0.625, 0.625, 0.2881], ["Si", 0.875, 0.875, 0.2881], ["Si", 0.0, 0.0, 0.2469], ["Si", 0.25, 0.25, 0.2469], ["Si", 0.0, 0.5, 0.2469], ["Si", 0.25, 0.75, 0.2469], ["Si", 0.5, 0.0, 0.2469], ["Si", 0.75, 0.25, 0.2469], ["Si", 0.5, 0.5, 0.2469], ["Si", 0.75, 0.75, 0.2469], ["Si", 0.125, 0.375, 0.2058], ["Si", 0.375, 0.125, 0.2058], ["Si", 0.125, 0.875, 0.2058], ["Si", 0.375, 0.625, 0.2058], ["Si", 0.625, 0.375, 0.2058], ["Si", 0.875, 0.125, 0.2058], ["Si", 0.625, 0.875, 0.2058], ["Si", 0.875, 0.625, 0.2058], ["Si", 0.0, 0.25, 0.1646], ["Si", 0.25, 0.0, 0.1646], ["Si", 0.0, 0.75, 0.1646], ["Si", 0.25, 0.5, 0.1646], ["Si", 0.5, 0.25, 0.1646], ["Si", 0.75, 0.0, 0.1646], ["Si", 0.5, 0.75, 0.1646], ["Si", 0.75, 0.5, 0.1646], ["Si", 0.125, 0.125, 0.1235], ["Si", 0.375, 0.375, 0.1235], ["Si", 0.125, 0.625, 0.1235], ["Si", 0.375, 0.875, 0.1235], ["Si", 0.625, 0.125, 0.1235], ["Si", 0.875, 0.375, 0.1235], ["Si", 0.625, 0.625, 0.1235], ["Si", 0.875, 0.875, 0.1235], ["Si", 0.995, 0.0022, 0.0834], ["Si", 0.2499, 0.2535, 0.0811], ["Si", 0.9957, 0.5047, 0.0814], ["Si", 0.2507, 0.7521, 0.0818], ["Si", 0.4897, 0.0069, 0.0825], ["Si", 0.7506, 0.2522, 0.0831], ["Si", 0.4977, 0.5008, 0.0813], ["Si", 0.7489, 0.7551, 0.0811], ["Si", 0.1189, 0.3767, 0.0412], ["Si", 0.3736, 0.1315, 0.0377], ["Si", 0.126, 0.8854, 0.0438], ["Si", 0.3732, 0.627, 0.039], ["Si", 0.6261, 0.373, 0.0418], ["Si", 0.8715, 0.1266, 0.0424], ["Si", 0.6157, 0.8848, 0.0431], ["Si", 0.8807, 0.6377, 0.0382], ["Si", 0.0104, 0.2327, 0.9997], ["Si", 0.2208, 0.0248, 0.998], ["Si", 0.033, 0.7495, 0.9977], ["Si", 0.224, 0.5211, 0.0001], ["Si", 0.5241, 0.2369, 0.9961], ["Si", 0.7242, 0.0225, 0.002], ["Si", 0.5194, 0.7402, 0.9997], ["Si", 0.726, 0.5273, 0.0043], ["O", 0.4444, 0.2181, 0.6248], ["Mg", 0.4567, 0.0394, 0.4983], ["O", 0.3366, 0.1437, 0.4693], ["Mg", 0.8926, 0.2922, 0.9072], ["O", 0.5773, 0.6804, 0.6322], ["O", 0.0209, 0.812, 0.9534], ["Mg", 0.391, 0.4195, 0.923], ["Mg", 0.0444, 0.1377, 0.7442], ["O", 0.9993, 0.373, 0.6401], ["O", 0.8822, 0.6455, 0.6153], ["O", 0.2936, 0.3308, 0.8823], ["O", 0.8209, 0.5347, 0.6926], ["O", 0.7495, 0.0607, 0.7569], ["O", 0.2053, 0.3284, 0.4644], ["O", 0.4375, 0.4942, 0.6424], ["O", 0.1206, 0.1234, 0.4307], ["O", 0.706, 0.5881, 0.555], ["O", 0.9682, 0.4823, 0.8128], ["O", 0.5623, 0.7719, 0.8755], ["Mg", 0.2553, 0.7709, 0.5075], ["O", 0.7916, 0.0899, 0.8303], ["O", 0.4359, 0.1155, 0.7623], ["O", 0.6446, 0.1273, 0.6074], ["O", 0.148, 0.1642, 0.8547], ["P", 0.172, 0.2978, 0.8637], ["O", 0.1181, 0.1345, 0.5384], ["O", 0.7462, 0.4958, 0.9566], ["O", 0.5901, 0.1498, 0.6817], ["O", 0.111, 0.8727, 0.8614], ["O", 0.7755, 0.6159, 0.8187], ["P", 0.7183, 0.5816, 0.718], ["O", 0.8006, 0.0195, 0.5198], ["Mg", 0.6808, 0.0021, 0.5621], ["Mg", 0.5933, 0.1056, 0.7364], ["O", 0.6254, 0.1277, 0.9865], ["O", 0.1956, 0.0067, 0.5983], ["P", 0.7822, 0.9072, 0.6652], ["O", 0.1324, 0.487, 0.7576], ["O", 0.0148, 0.2883, 0.7747], ["O", 0.9598, 0.0184, 0.7855], ["O", 0.8736, 0.7698, 0.5535], ["O", 0.1382, 0.6433, 0.9933], ["O", 0.9695, 0.6972, 0.8428], ["Mg", 0.4626, 0.9288, 0.8598], ["O", 0.2091, 0.9848, 0.6783], ["O", 0.1522, 0.6654, 0.8869], ["O", 0.9367, 0.9876, 0.4518], ["P", 0.5638, 0.545, 0.6466], ["Mg", 0.4715, 0.4757, 0.5172], ["O", 0.0476, 0.518, 0.4509], ["Mg", 0.1144, 0.0186, 0.8233], ["O", 0.666, 0.4652, 0.6313], ["O", 0.7355, 0.1811, 0.4492], ["O", 0.178, 0.7103, 0.8102], ["O", 0.0374, 0.8152, 0.6067], ["Mg", 0.2727, 0.2472, 0.518], ["O", 0.0465, 0.6299, 0.5598], ["Mg", 0.2984, 0.0964, 0.637], ["O", 0.3868, 0.782, 0.5778], ["Mg", 0.7149, 0.7261, 0.5933], ["Mg", 0.186, 0.8388, 0.9208], ["O", 0.6046, 0.8307, 0.5563], ["O", 0.3348, 0.0797, 0.5458], ["Mg", 0.9761, 0.3885, 0.4881], ["O", 0.5054, 0.7735, 0.9513], ["O", 0.786, 0.6775, 0.9091], ["P", 0.466, 0.7281, 0.907], ["P", 0.8312, 0.5476, 0.9212], ["O", 0.6155, 0.6183, 0.4283], ["Mg", 0.8504, 0.4735, 0.634], ["O", 0.9108, 0.9526, 0.672], ["O", 0.7958, 0.9215, 0.8827], ["O", 0.8346, 0.4991, 0.5049], ["O", 0.09, 0.4096, 0.5408], ["O", 0.2144, 0.5132, 0.5958], ["Mg", 0.2304, 0.5163, 0.4625], ["O", 0.3572, 0.8137, 0.8959], ["P", 0.1119, 0.7351, 0.849], ["Mg", 0.8563, 0.8372, 0.9307], ["O", 0.2317, 0.5811, 0.5213], ["O", 0.236, 0.7037, 0.4524], ["O", 0.4733, 0.3115, 0.9592], ["P", 0.0611, 0.2499, 0.6482], ["P", 0.2056, 0.0271, 0.5524], ["O", 0.2469, 0.473, 0.9548], ["Mg", 0.0514, 0.9752, 0.634], ["O", 0.7511, 0.8918, 0.6203], ["O", 0.8863, 0.3655, 0.4263], ["P", 0.9071, 0.6156, 0.8069], ["O", 0.7875, 0.1482, 0.9012], ["Mg", 0.7352, 0.7633, 0.8532], ["O", 0.2588, 0.9504, 0.9592], ["Mg", 0.4459, 0.8147, 0.6313], ["P", 0.258, 0.8718, 0.7016], ["P", 0.0723, 0.4056, 0.788], ["O", 0.7827, 0.934, 0.9702], ["O", 0.9463, 0.666, 0.7671], ["O", 0.3451, 0.9215, 0.7386], ["O", 0.4216, 0.8578, 0.5086], ["P", 0.8183, 0.0022, 0.7921], ["O", 0.3521, 0.9673, 0.8144], ["P", 0.7583, 0.4631, 0.543], ["Mg", 0.9661, 0.0719, 0.5055], ["O", 0.5668, 0.9946, 0.4511], ["Mg", 0.794, 0.6852, 0.5077], ["O", 0.4435, 0.5922, 0.9084], ["O", 0.0654, 0.353, 0.8885], ["O", 0.8212, 0.4502, 0.8892], ["O", 0.3746, 0.8776, 0.421], ["Mg", 0.1218, 0.6658, 0.755], ["O", 0.1182, 0.1319, 0.9885], ["O", 0.6207, 0.6323, 0.0022], ["O", 0.2019, 0.0737, 0.7714], ["O", 0.5815, 0.1232, 0.5294], ["O", 0.6002, 0.0377, 0.87], ["O", 0.0027, 0.1577, 0.6173], ["O", 0.7757, 0.875, 0.8029], ["Mg", 0.7348, 0.1967, 0.5079], ["O", 0.1672, 0.9147, 0.528], ["O", 0.9105, 0.2441, 0.5142], ["O", 0.4909, 0.6482, 0.5261], ["O", 0.1719, 0.377, 0.8218], ["O", 0.3868, 0.351, 0.5513], ["P", 0.4777, 0.7778, 0.5424], ["O", 0.7617, 0.7826, 0.4586], ["O", 0.0464, 0.1991, 0.6906], ["O", 0.3445, 0.7934, 0.6775], ["Mg", 0.9787, 0.2756, 0.5679], ["Mg", 0.5278, 0.2449, 0.5663], ["O", 0.1545, 0.8021, 0.7211], ["O", 0.9421, 0.2904, 0.9627], ["Mg", 0.1112, 0.5097, 0.9167], ["P", 0.962, 0.7205, 0.5858], ["O", 0.8388, 0.4041, 0.5758], ["P", 0.5439, 0.1224, 0.6394], ["O", 0.4261, 0.4837, 0.4569], ["O", 0.5889, 0.563, 0.6961], ["Mg", 0.3289, 0.3815, 0.6116], ["P", 0.7386, 0.0494, 0.874], ["O", 0.2024, 0.258, 0.6378], ["O", 0.6494, 0.3755, 0.5319], ["P", 0.1525, 0.5285, 0.5561], ["Mg", 0.7505, 0.9758, 0.4645], ["O", 0.9584, 0.5601, 0.9397], ["P", 0.3351, 0.0251, 0.7727], ["O", 0.4683, 0.0002, 0.6392]]}, "structure_after_r2scan": {"lattice_angstrom": [[10.88, 0.0, 0.0], [0.0, 10.88, 0.0], [0.0, 0.0, 33.047]], "sites_fractional": [["Si", 0.0209, 0.026, 0.4121], ["Si", 0.2556, 0.1961, 0.4362], ["Si", 0.9875, 0.4688, 0.4106], ["Si", 0.2781, 0.7663, 0.4097], ["Si", 0.4913, 0.9691, 0.409], ["Si", 0.7807, 0.2579, 0.4127], ["Si", 0.5107, 0.5173, 0.4175], ["Si", 0.7229, 0.7225, 0.416], ["Si", 0.1256, 0.3734, 0.3663], ["Si", 0.3734, 0.1321, 0.3744], ["Si", 0.1256, 0.8746, 0.373], ["Si", 0.3816, 0.6213, 0.3697], ["Si", 0.6259, 0.3724, 0.3765], ["Si", 0.8819, 0.1253, 0.3677], ["Si", 0.6312, 0.8636, 0.3678], ["Si", 0.8739, 0.6205, 0.373], ["Si", 0.002, 0.2491, 0.3271], ["Si", 0.2502, 0.0029, 0.3314], ["Si", 0.9993, 0.7497, 0.3315], ["Si", 0.253, 0.5008, 0.329], ["Si", 0.5011, 0.2524, 0.3321], ["Si", 0.7518, 0.9994, 0.3292], ["Si", 0.5004, 0.7469, 0.3277], ["Si", 0.7465, 0.497, 0.3314], ["Si", 0.125, 0.125, 0.2881], ["Si", 0.375, 0.375, 0.2881], ["Si", 0.125, 0.625, 0.2881], ["Si", 0.375, 0.875, 0.2881], ["Si", 0.625, 0.125, 0.2881], ["Si", 0.875, 0.375, 0.2881], ["Si", 0.625, 0.625, 0.2881], ["Si", 0.875, 0.875, 0.2881], ["Si", 0.0, 0.0, 0.2469], ["Si", 0.25, 0.25, 0.2469], ["Si", 0.0, 0.5, 0.2469], ["Si", 0.25, 0.75, 0.2469], ["Si", 0.5, 0.0, 0.2469], ["Si", 0.75, 0.25, 0.2469], ["Si", 0.5, 0.5, 0.2469], ["Si", 0.75, 0.75, 0.2469], ["Si", 0.125, 0.375, 0.2058], ["Si", 0.375, 0.125, 0.2058], ["Si", 0.125, 0.875, 0.2058], ["Si", 0.375, 0.625, 0.2058], ["Si", 0.625, 0.375, 0.2058], ["Si", 0.875, 0.125, 0.2058], ["Si", 0.625, 0.875, 0.2058], ["Si", 0.875, 0.625, 0.2058], ["Si", 0.0, 0.25, 0.1646], ["Si", 0.25, 0.0, 0.1646], ["Si", 0.0, 0.75, 0.1646], ["Si", 0.25, 0.5, 0.1646], ["Si", 0.5, 0.25, 0.1646], ["Si", 0.75, 0.0, 0.1646], ["Si", 0.5, 0.75, 0.1646], ["Si", 0.75, 0.5, 0.1646], ["Si", 0.125, 0.125, 0.1235], ["Si", 0.375, 0.375, 0.1235], ["Si", 0.125, 0.625, 0.1235], ["Si", 0.375, 0.875, 0.1235], ["Si", 0.625, 0.125, 0.1235], ["Si", 0.875, 0.375, 0.1235], ["Si", 0.625, 0.625, 0.1235], ["Si", 0.875, 0.875, 0.1235], ["Si", 0.9959, 0.002, 0.0832], ["Si", 0.2488, 0.2528, 0.0807], ["Si", 0.9952, 0.5045, 0.0813], ["Si", 0.2512, 0.7511, 0.0817], ["Si", 0.4898, 0.0068, 0.0822], ["Si", 0.7499, 0.2523, 0.083], ["Si", 0.4974, 0.5006, 0.0815], ["Si", 0.7489, 0.7549, 0.081], ["Si", 0.117, 0.3754, 0.041], ["Si", 0.3719, 0.1294, 0.0375], ["Si", 0.1245, 0.8818, 0.0437], ["Si", 0.3724, 0.6245, 0.0389], ["Si", 0.6244, 0.3728, 0.042], ["Si", 0.8704, 0.1249, 0.0429], ["Si", 0.6139, 0.8819, 0.0431], ["Si", 0.8793, 0.6363, 0.038], ["Si", 0.0099, 0.2289, 0.9995], ["Si", 0.2198, 0.0203, 0.9977], ["Si", 0.0322, 0.7456, 0.9976], ["Si", 0.2227, 0.5184, 0.9999], ["Si", 0.5237, 0.2356, 0.9964], ["Si", 0.7227, 0.0213, 0.0024], ["Si", 0.5184, 0.7368, 0.9996], ["Si", 0.7248, 0.5253, 0.0042], ["O", 0.438, 0.1983, 0.6276], ["Mg", 0.4602, 0.0246, 0.4961], ["O", 0.331, 0.1243, 0.4706], ["Mg", 0.8878, 0.2824, 0.9067], ["O", 0.5796, 0.6615, 0.6391], ["O", 0.0174, 0.8072, 0.9531], ["Mg", 0.3887, 0.415, 0.9228], ["Mg", 0.0417, 0.1266, 0.7435], ["O", 0.9999, 0.3513, 0.6317], ["O", 0.8763, 0.6325, 0.6198], ["O", 0.2904, 0.328, 0.8813], ["O", 0.8274, 0.4719, 0.6945], ["O", 0.7543, 0.0441, 0.7567], ["O", 0.2237, 0.3238, 0.4602], ["O", 0.4408, 0.4732, 0.6468], ["O", 0.1238, 0.1288, 0.4255], ["O", 0.6951, 0.5734, 0.5556], ["O", 0.9583, 0.4675, 0.8125], ["O", 0.5595, 0.7658, 0.8762], ["Mg", 0.2694, 0.7554, 0.5062], ["O", 0.8004, 0.076, 0.8298], ["O", 0.4378, 0.0908, 0.7582], ["O", 0.6261, 0.0956, 0.6064], ["O", 0.1534, 0.1537, 0.8536], ["P", 0.1701, 0.2882, 0.8631], ["O", 0.1299, 0.1178, 0.5375], ["O", 0.7484, 0.4849, 0.9574], ["O", 0.604, 0.1493, 0.6812], ["O", 0.1069, 0.8601, 0.8603], ["O", 0.7678, 0.6039, 0.8198], ["P", 0.7242, 0.4927, 0.7232], ["O", 0.8103, 0.0125, 0.5205], ["Mg", 0.6868, 0.9826, 0.5606], ["Mg", 0.5997, 0.0904, 0.7355], ["O", 0.6255, 0.1271, 0.9871], ["O", 0.2043, 0.9926, 0.5988], ["P", 0.7733, 0.8988, 0.6641], ["O", 0.1202, 0.4705, 0.7564], ["O", 0.0058, 0.2724, 0.7756], ["O", 0.9647, 0.0019, 0.7843], ["O", 0.8806, 0.7512, 0.5568], ["O", 0.1394, 0.6419, 0.9923], ["O", 0.9646, 0.683, 0.8427], ["Mg", 0.4594, 0.9203, 0.8583], ["O", 0.1963, 0.968, 0.6791], ["O", 0.1495, 0.6534, 0.8862], ["O", 0.9456, 0.9881, 0.4517], ["P", 0.5674, 0.5236, 0.6505], ["Mg", 0.4877, 0.4566, 0.5192], ["O", 0.0544, 0.5089, 0.4517], ["Mg", 0.1193, 0.0067, 0.8225], ["O", 0.6677, 0.4494, 0.6313], ["O", 0.7419, 0.1756, 0.4503], ["O", 0.1709, 0.6957, 0.8093], ["O", 0.0487, 0.7871, 0.6087], ["Mg", 0.2642, 0.2454, 0.5171], ["O", 0.0363, 0.5892, 0.5676], ["Mg", 0.2946, 0.0797, 0.6421], ["O", 0.4396, 0.8041, 0.5816], ["Mg", 0.7128, 0.7021, 0.5966], ["Mg", 0.1817, 0.8303, 0.9206], ["O", 0.6363, 0.801, 0.5439], ["O", 0.3482, 0.0703, 0.5478], ["Mg", 0.9743, 0.3899, 0.4899], ["O", 0.4977, 0.7744, 0.9516], ["O", 0.7851, 0.6687, 0.9101], ["P", 0.4619, 0.7242, 0.9076], ["P", 0.8317, 0.5389, 0.922], ["O", 0.6194, 0.6188, 0.428], ["Mg", 0.8503, 0.4538, 0.633], ["O", 0.9051, 0.9367, 0.667], ["O", 0.7907, 0.912, 0.8833], ["O", 0.8407, 0.5079, 0.5056], ["O", 0.1063, 0.3898, 0.54], ["O", 0.2309, 0.4997, 0.5944], ["Mg", 0.2381, 0.5106, 0.4624], ["O", 0.3528, 0.8076, 0.8951], ["P", 0.1073, 0.7221, 0.8484], ["Mg", 0.8511, 0.83, 0.9318], ["O", 0.2184, 0.5802, 0.5214], ["O", 0.2444, 0.6961, 0.451], ["O", 0.4746, 0.308, 0.9586], ["P", 0.0603, 0.2317, 0.6465], ["P", 0.2187, 0.0139, 0.5532], ["O", 0.2444, 0.4664, 0.9548], ["Mg", 0.0551, 0.9527, 0.6325], ["O", 0.7325, 0.8729, 0.6203], ["O", 0.8869, 0.363, 0.4268], ["P", 0.8987, 0.6021, 0.8075], ["O", 0.78, 0.141, 0.8995], ["Mg", 0.7331, 0.7524, 0.8544], ["O", 0.2542, 0.9449, 0.9586], ["Mg", 0.4575, 0.8037, 0.6385], ["P", 0.2453, 0.8527, 0.7014], ["P", 0.0625, 0.3912, 0.7879], ["O", 0.78, 0.9325, 0.9704], ["O", 0.9348, 0.65, 0.7669], ["O", 0.3341, 0.8997, 0.7379], ["O", 0.4342, 0.8438, 0.5076], ["P", 0.8239, 0.9865, 0.792], ["O", 0.3462, 0.9542, 0.8127], ["P", 0.7597, 0.4576, 0.5406], ["Mg", 0.972, 0.069, 0.5059], ["O", 0.5706, 0.9919, 0.4488], ["Mg", 0.7769, 0.6987, 0.5114], ["O", 0.4403, 0.5885, 0.9098], ["O", 0.0618, 0.3392, 0.8879], ["O", 0.822, 0.4432, 0.8895], ["O", 0.3772, 0.8758, 0.4196], ["Mg", 0.1109, 0.6491, 0.755], ["O", 0.118, 0.1284, 0.9893], ["O", 0.6227, 0.6321, 0.9982], ["O", 0.2025, 0.0652, 0.7687], ["O", 0.5875, 0.1041, 0.5273], ["O", 0.5995, 0.0289, 0.8649], ["O", 0.0071, 0.1342, 0.6165], ["O", 0.7803, 0.8603, 0.8034], ["Mg", 0.7369, 0.1931, 0.5097], ["O", 0.1897, 0.8996, 0.5288], ["O", 0.9176, 0.2397, 0.5147], ["O", 0.4722, 0.6341, 0.5305], ["O", 0.1648, 0.3666, 0.8211], ["O", 0.3907, 0.332, 0.551], ["P", 0.4956, 0.7676, 0.5413], ["O", 0.7652, 0.7847, 0.458], ["O", 0.0366, 0.1946, 0.6898], ["O", 0.3288, 0.7752, 0.6759], ["Mg", 0.9793, 0.2718, 0.5698], ["Mg", 0.4894, 0.1862, 0.5659], ["O", 0.1408, 0.7836, 0.7202], ["O", 0.9403, 0.2811, 0.9619], ["Mg", 0.1092, 0.4977, 0.9162], ["P", 0.9635, 0.6974, 0.5895], ["O", 0.837, 0.3958, 0.5736], ["P", 0.5412, 0.1073, 0.6427], ["O", 0.4365, 0.4801, 0.4582], ["O", 0.5997, 0.5247, 0.7], ["Mg", 0.3362, 0.3652, 0.613], ["P", 0.7367, 0.0394, 0.8724], ["O", 0.2021, 0.2411, 0.6386], ["O", 0.66, 0.3689, 0.524], ["P", 0.1567, 0.5135, 0.557], ["Mg", 0.7565, 0.9772, 0.4643], ["O", 0.9593, 0.5519, 0.9401], ["P", 0.3321, 0.0087, 0.7703], ["O", 0.4647, 0.9884, 0.6509]]}, "definitions": "The barrier for holes is the channel's valence edge less the insulator's, and that for electrons is the insulator's conduction edge less the channel's. By our own rule, the glass's valence edge passes over one filled level for every 20 anions, which in oxides usually puts it 0.2 to 0.7 eV under the highest, and with nitrogen can put it further. Its conduction edge passes over up to as many empty levels that are spread over fewer than ten atoms.", "run_times": ["r²SCAN and HSE06 on the channel's crystal in our DFT code (8 atoms): 26 s on 16 vCPUs (Intel Xeon).", "melt, quench and vibrations of the glass with PET-MAD, 6 runs (117 atoms): 2,552 to 2,746 s each on 4 vCPUs (AMD EPYC).", "r²SCAN relaxation of the glass in our DFT code, 6 runs (117 atoms): 123 to 1,277 s each on 16 vCPUs (AMD EPYC, Intel Xeon).", "levels of the glass in our DFT code, once with HSE06 and twice with dielectric-dependent PBE0, 6 runs (117 atoms): 252 to 378 s each on 16 vCPUs (AMD EPYC, Intel Xeon).", "melt and quench of the insulator on the channel with PET-MAD, 10 runs (234 atoms): 1,162 to 1,395 s each on 16 vCPUs (AMD EPYC, Intel Xeon).", "r²SCAN relaxation of the stack in our DFT code, 10 runs (234 atoms): 150 to 381 s each on 16 vCPUs (Intel Xeon)."]}